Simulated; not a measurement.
{"formula": "LaBiOS2", "space_group": "P4/nmm", "property": "lattice thermal conductivity", "of": {"temperature_K": 300}, "method": {"name": "harmonic phonons by finite displacements in r²SCAN+rVV10", "program": "Our DFT code for the forces and phonopy 4.13 for the interpolation, with our own scripts for the force constants and sums", "known_error": "In our tests of r²SCAN, 11 of 136 crystals with a measured structure had an imaginary mode, and in 7 crystals whose lowest mode was at 20i to 73i cm⁻¹, VASP's lay within 9 cm⁻¹ of it."}, "notes": ["The vibrations are calculated without spin–orbit coupling, which can shift them with such heavy atoms.", "The remaining notes are on the crystal's structure and ground state.", "The ground state's two gaps alone don't show whether spin–orbit coupling has inverted the bands.", "Without spin–orbit coupling, the gap in r²SCAN+rVV10 of a compound of Pb, Bi or Po can be far wider than the real one, as it is in PbTe and Bi₂Te₃.", "With spin–orbit coupling a gap in r²SCAN+rVV10 is usually too narrow, unless the bands are inverted, so it needn't be nearer the real one than the gap without."], "caution": "Some of these results are doubtful; see the notes after them.", "values": {"conductivity_W_per_m_K": null}, "structure": {"origin_choice": 2, "cell": {"a": 4.031, "c": 13.976}, "sites": [["La", "2c", 0.25, 0.25, 0.0895], ["Bi", "2c", 0.25, 0.25, 0.6303], ["O", "2a", 0.75, 0.25, 0], ["S", "2c", 0.25, 0.25, 0.3902], ["S", "2c", 0.25, 0.25, 0.8084]], "relaxed_in": "r²SCAN+rVV10", "starting_structure": "a calculated one from the Materials Project"}, "ground_state": {"method": "r²SCAN+rVV10", "program": "our DFT code", "energy_above_hull_meV_per_atom": 0, "magnetic_order": "none"}, "notes_on_the_results": {"notes": ["No conductivity was calculated, since the Boltzmann equation needs every phonon to be real.", "There are imaginary modes at 2 of the 8 wavevectors that were calculated. The lowest calculated mode is 74i cm⁻¹ at Z. It has 84% of its kinetic energy on S and 16% on Bi, and moves the atoms mostly perpendicular to c. S moves furthest. So the crystal would distort at 0 K, unless zero-point motion prevents it. Heat can make such a structure stable, which harmonic phonons can't show.", "The remaining notes are on the crystal's structure and ground state.", "Learned potentials relaxed some other structures of this formula and put them higher, and DFT didn't calculate them, so one may still be lower."]}, "run_times": {"this_property": ["Our DFT code, r²SCAN+rVV10 single point (10 atoms, 128 k-points): 15 s on 4 vCPUs (AMD EPYC).", "Our DFT code, r²SCAN+rVV10 single point, 41 runs: from 10 s (10 atoms, 128 k-points) to 83 s (40 atoms, 32 k-points) on 16 vCPUs (AMD EPYC), summing to 21 min.", "Our DFT code, r²SCAN DFPT permittivity and Born charges with their ground state (10 atoms, 128 k-points, 1,024-point k-mesh for the density and further k-points of its own for the field's response): 32 s on 16 vCPUs (AMD EPYC).", "phonopy, phonon spectrum and thermal properties from given force constants (10 atoms): 4 s on 4 vCPUs (AMD EPYC).", "phonopy, phonon density of states from given force constants (10 atoms): 2 s on 4 vCPUs (AMD EPYC).", "Together these used 5.8 vCPU-hours."]}}